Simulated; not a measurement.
{"formula": "BaLaAgTe3", "space_group": "Cmcm", "property": "band gap", "method": {"name": "HSE06, without phonons or spin–orbit coupling, but for the values that name the coupling", "program": "dft", "known_error": "In our tests on 80 compounds of Cu or Ag, HSE06 missed the measured gap by 0.35 eV on average, and was usually too narrow."}, "notes": ["The change that spin–orbit coupling makes to the gap is from HSE06 made self-consistent with it.", "Coordinates of k are in the reciprocal axes of the conventional cell."], "values": {"band_gap_eV": 1.57, "gap_type": "indirect", "valence_top_at": "Γ", "conduction_bottom_at": "zone-boundary point k = (0, 1, 0)", "least_direct_gap_eV": 1.84, "least_direct_gap_at": "zone-boundary point k = (0, 1, 0)", "band_gap_with_spin_orbit_eV": 1.3, "least_direct_gap_with_spin_orbit_eV": 1.67}, "structure": {"cell": {"a": 4.611, "b": 15.068, "c": 11.797}, "sites": [["Ag", "4c", 0, 0.4708, 0.25], ["Ba", "4c", 0, 0.7529, 0.25], ["La", "4a", 0, 0, 0], ["Te", "4c", 0, 0.0815, 0.25], ["Te", "8f", 0, 0.357, 0.0612]], "relaxed_in": "r²SCAN+rVV10", "starting_structure": "a calculated one from the Alexandria database"}, "ground_state": {"method": "r²SCAN+rVV10", "program": "dft", "energy_above_hull_meV_per_atom": 0, "band_gap_eV": 1.29, "band_gap_with_spin_orbit_eV": 1.07, "magnetic_order": "none"}, "run_times": {"this_property": ["HSE06 single point (12 atoms, 48 k-points): 2.3 min on 32 vCPUs (Intel Xeon).", "HSE06 single point (12 atoms, 12 k-points): 65 s on 16 vCPUs (AMD EPYC).", "HSE06+SOC single point (12 atoms, 12 k-points): 10 min on 16 vCPUs (AMD EPYC).", "Together these used 4.2 vCPU-hours."]}}